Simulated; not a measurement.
{"step": "Ru(CH2CHCHCH2)(PhEt)* → Ru(PhEt)* + CH2CHCHCH2*", "covered_by": "NH*, 6 in the cell, or 3.8 a nm²", "abbreviations": {"PhEt": "ethylbenzene, C8H10"}, "face": "Ru(0001)", "about": "Part of a network of reactions for the thermal atomic layer deposition of Ru on itself. The slab was cut from the crystal at rev-vdW-DF2's lattice (a = 2.711, c = 4.276 Å), and is 6.4 Å thick, with its lowest 50% of atoms held. In rev-vdW-DF2's tests of this slab with Cl, CO and an adatom, a finer k-mesh than the energies' moved an energy of adsorption by up to 0.01 eV (0.5%), a wider cell (where the site was the same) by 0.01 eV (0.6%), and more held layers by 0.07 eV (3.3%), where the percentages are of those energies' mean size.", "method": "Plane-wave PAW DFT in our DFT code. rev-vdW-DF2 made the structures and vibrations, from starts that learned potentials proposed, and r²SCAN+rVV10, optB88-vdW and RPBE are single points on those structures. optB88-vdW is close kin to rev-vdW-DF2, so their agreement shows little. RPBE has no dispersion, so it binds large fragments too weakly, to the slab and to each other. A star marks what is adsorbed. Energies are electronic, with no zero-point energy unless they say so. PET-MAD ran with D3 dispersion. The slab is Ru100, with its lowest 50 atoms held, in a cell of 1.59 nm² by 25 Å, with a dipole correction. Its k-mesh is 2×2 shifted for structures and 3×3 shifted for energies, which are extrapolated from a Gaussian smearing of 0.2 eV. Each energy had a search for lower electronic states. rev-vdW-DF2's also tested for a magnet, and the other methods have spin only where it found one. In a bond or a structure the slab's atoms are marked (s) and the layer's (l), and z is from the slab's highest atom under the layer alone. Atoms count as bonded within 1.22 times the sum of their covalent radii plus 0.1 Å, and hollows of different stacking aren't told apart. Wavenumbers are with the slab held still, so by the reduced mass the stretch of a bond to one of its atoms is too low, by up to about half where that atom is much the lighter. The layer is held still too, so the stretch of a heavy atom's bond to one of its light atoms can be several times too low. The layer's copies are spectators, and whatever the equation names is added to them. Every structure has that same count, which stay whole on the slab but are arranged anew, and its energy is taken against the layer alone, as its own search arranged it, which needn't be the lowest way. What is added can squeeze the spectators into the rest of a small cell, which can cost more than on a wide face at this coverage. Only a metal atom that is added, bare or in a complex, may bond to spectators, and not if one of its ligands is their like. Any other bond to one counts as another species, and so as another step. Whether such a layer would form, or last at a process's temperature, isn't tested here. Each reactant and product is at its lowest found, in a cell of its own with the whole layer. But Ru(CH2CHCHCH2)(PhEt)* was sought by landing the free molecule, so a lower form may lie behind a barrier. A path may pass through such a form, and the values still count from the given one.", "the_layer_alone_in_rev-vdW-DF2": {"copies_by_their_bonds": {"N to 3 Ru": 6}}, "search": "The learned potential PET-MAD began 64 scans, tried tops in 192 further arrangements of the spectators, and refined the lowest. Another search began from a low pose of Ru(CH2CHCHCH2)(PhEt)* that DFT had relaxed. DFT tried only the lowest few paths, and a lower one may exist. Moves between sites, of the spectators too, are taken to be faster than the step.", "known_errors": ["Against 15 barriers of small molecules on Ru, Rh, Ir and NiAl, derived from measurements (three are those of functionals that match molecular beams, one of them RPBE), the mean absolute error was 0.41 eV (46% of the mean size) in rev-vdW-DF2, 0.50 (55%) in r²SCAN+rVV10, 0.35 (39%) in optB88-vdW and 0.16 (18%) in RPBE. On average rev-vdW-DF2 put the 7 from the gas 0.56 eV (77%) too low, the 5 splittings on the surface 0.29 eV (31%) too low and the 3 recombinations 0.28 eV (22%) too high. In rev-vdW-DF2, 29 differences between them of over 0.2 eV (0.87 on average) were 58% off, and 86% had the right sign. So rev-vdW-DF2 missed our pass mark (0.2 eV and 25%, with differences under 50% off and 85% right in sign). RPBE met it. Trends between faces are barely tested. No measured case had a halogen, a precursor or a large ligand, or was on Mo or a silicide.", "In all 26 whole reactions that were checked against tabulated enthalpies (of metal halides, carbonyls and RuO₄), all four methods put the way from the gaseous precursor to the film too far uphill, by a mean 1.6 to 1.9 eV a molecule (47% to 57% of the mean size). Their spread doesn't show this error, and how it's shared among the steps is unknown.", "That check is of clean faces. Among spectators only two values were checked, water's binding among O on Ru and CO's barrier to burning among O on Rh (with 0.44 of a layer, against the measured 0.5), and the mean absolute error was 0.18 eV (20% of the mean size) in rev-vdW-DF2, 0.33 (37%) in r²SCAN+rVV10, 0.18 (21%) in optB88-vdW and 0.27 (30%) in RPBE. These are too few for a pass.", "A lower arrangement may exist. A fragment that is no step's reactant has seldom had such a start.", "Of 161 random states and tops on covered faces, a search twice as long from another seed found one lower by over 0.1 eV for 29 (18%), by 1.12 eV at most, and only a higher one for 25. It found one for 1 of the 2 that had none.", "In 14 random cases with no spin in the narrower cells, VASP's r²SCAN+rVV10 gave the saddles' heights over their two ends within 0.008 eV of this program's on average (1.0% of their mean size), and 0.04 eV at worst."], "outcome": "The top is a saddle that was converged on DFT's forces, with a negative curvature along its mode. DFT relaxations from its two sides gave the structures before and after it. Those could stop at 0.05 eV/Å, so either may be a shelf and no true minimum. It's the highest point of a path of several stages, not all of which DFT followed. An earlier saddle, 0.15 eV lower in rev-vdW-DF2, changes how the reactants are bound, and this top is from a further search that began beyond it.", "top_above_the_reactants_eV": {"covered": {"rev-vdW-DF2": 0.86, "r²SCAN+rVV10": 0.89, "optB88-vdW": 0.75, "RPBE": 1.03, "range": "0.28 eV, 32% of their mean size (0.14 eV without RPBE)"}, "clean": {"rev-vdW-DF2": 0.65, "r²SCAN+rVV10": 0.56, "optB88-vdW": 0.75, "RPBE": 1.2}}, "top_above_the_free_molecule_eV": {"covered": {"rev-vdW-DF2": -1.53, "r²SCAN+rVV10": -1.89, "optB88-vdW": -1.55, "RPBE": 1.53, "range": "3.42 eV, 210% of their mean size (0.36 eV without RPBE)", "signs": "differ, but only by RPBE's"}, "clean": {"rev-vdW-DF2": -2.87, "r²SCAN+rVV10": -3.45, "optB88-vdW": -2.66, "RPBE": 0.46}}, "rise_of_the_top_from_the_clean_face_eV": {"rev-vdW-DF2": 1.34, "r²SCAN+rVV10": 1.56, "optB88-vdW": 1.11, "RPBE": 1.07, "range": "0.49 eV, 39% of their mean size (0.45 eV without RPBE)", "signs": "agree"}, "entrance": "PET-MAD pressed the molecule through the layer onto the slab and lifted it off in several ways, and DFT relaxed only the highest point of the lowest one or two, with the height of its centre held and springs that keep its bonds from stretching far, which can raise it. A point whose layer then moved by over 0.8 Å is passed over, so the easiest way in may be lower. It lay 3.2 Å from the slab, and at -0.51 eV against the free molecule in rev-vdW-DF2. So no clear barrier over the gas was seen, but the potential may hide one further in.", "rates": {"about": "By transition-state theory, at kT/h over the highest in free energy of the top and the two sides, with no tunnelling, diffusion or count of equivalent paths. Where two fragments meet, a constant is per site, and is to be multiplied by both coverages. The adsorbate's atoms vibrate harmonically on a rigid slab, with imaginary modes and those under 50 cm⁻¹ raised to that, which understates the entropy of what is loosely bound. They leave out the layer's own vibrations and the entropy of its arrangements. The products apart have no energy here, so no rise to them is counted.", "°C": [200, 300, 400], "forward": {"rev-vdW-DF2_zero_point_change_to_the_top_eV": -0.01, "rev-vdW-DF2_prefactor_over_the_top_at_300_°C_per_s": "2.7e+12", "log10_rate_constant_per_s": {"rev-vdW-DF2": [3.4, 5.0, 6.1], "r²SCAN+rVV10": [3.0, 4.7, 5.9], "optB88-vdW": [4.5, 5.9, 6.9], "RPBE": [1.5, 3.4, 4.8], "range": [3.0, 2.5, 2.1], "range_without_RPBE": [1.5, 1.2, 1.0]}}, "from_the_gas": {"about": "Of an ideal gas that is trapped at every collision, and then either leaves or takes this step, on 15 sites a nm². It assumes a free way to where the path begins, which may be a ready hole in the layer, so the real chance may be orders of magnitude lower.", "collisions_per_site_and_s_at_10_Pa": [5000.0, 4500.0, 4200.0], "log10_chance_per_collision_if_the_way_in_is_free": {"rev-vdW-DF2": [0.0, 0.0, 0.0], "r²SCAN+rVV10": [0.0, 0.0, 0.0], "optB88-vdW": [0.0, 0.0, 0.0], "RPBE": [-21.2, -18.4, -16.4], "range": [21.2, 18.4, 16.4], "range_without_RPBE": [0.0, 0.0, 0.0]}}}, "in_rev-vdW-DF2": {"apart": {"Ru(CH2CHCHCH2)(PhEt)*": "Ru to 3 Ru; C to 1 Ru (×6)"}, "along_the_path": {"before": {"eV_against_the_top_on_the_structures_mesh": -0.22, "parting_Ru1–C7_Å": 2.33, "bonded": "Ru to 4 Ru; C to 1 Ru (×6); C to 2 Ru"}, "top": {"eV_against_the_top_on_the_structures_mesh": 0.0, "parting_Ru1–C7_Å": 2.78, "bonded": "Ru to 3 Ru; C to 1 Ru (×6)"}, "after": {"eV_against_the_top_on_the_structures_mesh": -1.11, "parting_Ru1–C7_Å": 3.88, "bonded": "Ru to 4 Ru; C to 1 Ru (×4)"}}, "at_the_top": {"bonds_to_the_slab_Å": {"Ru1–Ru(s)": [2.37, 2.42, 2.65], "C2–Ru(s)": [2.16], "C5–Ru(s)": [2.31], "C7–Ru(s)": [2.33], "C9–Ru(s)": [2.16], "C26–Ru(s)": [2.49], "C28–Ru(s)": [2.44]}, "own_bonds_Å": {"C2–C5": 1.47, "C5–C7": 1.42, "C7–C9": 1.47, "C12–C16": 1.52, "C16–C19": 1.5, "C19–C20": 1.38, "Ru1–C22": 2.14, "C20–C22": 1.44, "Ru1–C24": 2.15, "C22–C24": 1.44, "C24–C26": 1.47, "C19–C28": 1.45, "C26–C28": 1.41}, "bader_charge_e": -0.66, "bader_charges_e": {"Ru1": 0.19, "C2": -0.16, "C5": -0.1, "C7": -0.12, "C9": -0.15, "C12": 0.03, "C16": 0.03, "C19": -0.0, "C20": -0.06, "C22": -0.14, "C24": -0.12, "C26": -0.1, "C28": -0.11}, "work_function_eV": {"the_layer_alone": 4.18, "with_it": 3.66}, "wavenumbers_cm-1": "39i 35 48 69 91 100 109 123 137 142 175 188 219 238 271 276 338 343 372 396 432 447 478 516 519 535 582 617 646 663 697 715 745 777 787 796 847 857 887 910 911 938 963 969 973 988 993 1020 1041 1060 1105 1115 1118 1137 1146 1227 1269 1292 1309 1331 1351 1360 1368 1377 1388 1404 1414 1433 1438 1444 1518 2636 2677 2891 2933 2940 2945 2995 3002 3013 3023 3036 3044 3048 3051 3080 3107", "to_the_nearest_spectators_Å": ["H6–H(l) 2.15", "H27–N(l) 2.18", "H11–N(l) 2.90"], "structure_Å": "Ru1 0.00 0.00 1.66; C2 -3.85 3.38 2.02; H3 -4.89 3.25 2.36; H4 -3.40 4.28 2.46; C5 -3.05 2.16 2.13; H6 -3.51 1.25 2.53; C7 -1.63 2.20 2.15; H8 -1.14 1.38 2.73; C9 -0.88 3.47 2.03; H10 0.16 3.39 2.38; H11 -1.39 4.34 2.47; C12 -3.64 -2.81 3.79; H13 -3.85 -1.87 3.25; H14 -4.54 -3.43 3.71; H15 -3.48 -2.57 4.85; C16 -2.45 -3.52 3.18; H17 -2.27 -4.49 3.69; H18 -2.73 -3.84 2.13; C19 -1.16 -2.77 3.10; C20 -0.99 -1.52 3.67; H21 -1.80 -1.07 4.24; C22 0.26 -0.81 3.62; H23 0.49 -0.05 4.37; C24 1.29 -1.33 2.75; H25 2.31 -0.95 2.86; C26 1.17 -2.72 2.29; H27 2.11 -3.27 2.26; C28 -0.04 -3.42 2.45; H29 -0.02 -4.51 2.45; Ru(s) -1.16 -1.05 -0.12; Ru(s) 1.75 -0.97 -0.08; Ru(s) 0.41 1.53 -0.17; Ru(s) -3.75 3.69 -0.12; Ru(s) -2.31 1.44 0.06; Ru(s) -0.98 3.73 -0.12; Ru(s) 0.28 -3.29 0.04; H(l) -5.11 -0.14 2.17; N(l) 3.02 -4.90 1.15; N(l) -0.93 6.90 1.19"}}, "notes": ["In RPBE the reactant lies above the free molecule at this structure, so barriers and rates from that state mean little there."], "doubts": ["Some of these results are doubtful; see the notes after them."], "notes_on_the_results": {"doubts": ["Ru(CH2CHCHCH2)(PhEt)* is 0.26 eV higher in rev-vdW-DF2 in the lowest pose found with no bond past the usual limit.", "Ru(CH2CHCHCH2)(PhEt)* on the clean face is 0.16 eV higher in rev-vdW-DF2 in the lowest pose found with no bond past the usual limit."]}, "run_times": ["a search for a fragment's layers with the learned potential PET-MAD (162 atoms): 2,599 s on 16 vCPUs (AMD EPYC).", "anneals by molecular dynamics, and relaxations with a learned potential, and not DFT (112 atoms): 93 s on one shared H100.", "relaxations with a learned potential, and not DFT (112 atoms): 1 s on one shared H100.", "rev-vdW-DF2 relaxation of a slab in our DFT code, 4 runs (112 atoms): 84 to 139 s each on 16 vCPUs (AMD EPYC).", "rev-vdW-DF2 single point on a slab in our DFT code, with a search for lower electronic states, 4 runs (112 to 141 atoms): 97 to 1,168 s each on 16 vCPUs (AMD EPYC).", "a search for a fragment's poses with the learned potential PET-MAD (129 atoms): 1,349 s on 16 vCPUs (AMD EPYC).", "a search for a step's saddles with the learned potential PET-MAD, 4 runs (129 to 141 atoms): 3,543 to 11,989 s each on 16 vCPUs (AMD EPYC, Intel Xeon).", "a search for a fragment's poses among spectators with the learned potential PET-MAD (141 atoms): 1,755 s on 16 vCPUs (Intel Xeon).", "rev-vdW-DF2 search for a saddle and its ends in our DFT code, with the learned potential PET-MAD choosing the steps, 3 runs (141 atoms): 3,045 to 6,377 s each on 16 vCPUs (AMD EPYC).", "r²SCAN+rVV10 single point on a slab in our DFT code, with a search for lower electronic states, 2 runs (112 to 141 atoms): 444 to 528 s each on 16 vCPUs (AMD EPYC).", "optB88-vdW single point on a slab in our DFT code, with a search for lower electronic states, 2 runs (112 to 141 atoms): 148 to 160 s each on 16 vCPUs (AMD EPYC, Intel Xeon).", "RPBE single point on a slab in our DFT code, with a search for lower electronic states, 2 runs (112 to 141 atoms): 109 to 122 s each on 16 vCPUs (AMD EPYC).", "rev-vdW-DF2 force constants of an adsorbate by finite differences in our DFT code, 5 runs (141 atoms): 1,273 to 1,774 s each on 16 vCPUs (AMD EPYC, Intel Xeon)."]}